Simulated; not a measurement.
{"material": "amorphous Hf₉₁Ta₉ oxide", "family": "amorphous high-κ oxides", "design": {"base": "Hf", "second": "Ta", "second_percent": 9, "third": null, "third_percent": 0, "fourth": null, "fourth_percent": 0, "nitrogen": 0}, "nominal_atomic_percent": {"Hf": 29.89, "O": 67.16, "Ta": 2.96}, "method": "The learned potential PET-MAD-S 1.6 cooled 6 melts of about 99 atoms (starting temperature 4100 to 4500 K) at 91 to 300 K/ps, with its pressure corrected to DFT's, to 45% of their starting temperature, and then to 300 K in a few ps. r²SCAN+rVV10 then relaxed each glass's atoms and volume at 0 K. Springs kept the hot anions from pairing. So fast a quench leaves more disorder than a real glass has, and the composition may really crystallise or unmix. VASP then calculated the cells in r²SCAN+rVV10 at one k-point, without spin. A cell counts as relaxed if no force is over 0.15 eV/Å. A learned potential proposes how the ions follow a strain or a field, and directions in which it slides are pinned. That can leave one cell's modulus a fifth too high. The moduli are Voigt's averages, an upper bound. Neighbours are counted within 1.32 times the cation's usual distance to its three nearest anions, and their means are over the cations. The mean bond length averages each kind of bond's median. The formation energy is from the elements' crystals and molecules, whose runs had their own cutoff and k-meshes, with no correction. The electrons' responses are plain r²SCAN's. The spectrum is of independent electrons on a finer mesh, with the empty bands raised by HSE06's shift. Tauc's line is fitted where α is 30,000 to 200,000 per cm, and no gap is given where it ends well below the cells' lowest transitions. The index is at 633 nm, from ε∞ in a finite field, with that spectrum's dispersion.", "check_against_measurements": {"summary": "Against measurements on dense films and bulk glasses of oxides and oxynitrides, this method's mean error, and its root-mean-square error in a change, were: density 1% low and 5% (45 cases); Young's modulus 18% low and 21% (29 cases); index 1% high and 3% (34 cases); dielectric constant κ 3% low and 37% (76 cases); Tauc gap 13% low and 23% (31 cases, and 1 with no value). Over amorphous materials of all sorts, they were 1% high and 2% for 50 bond lengths, and 1% high and 13% for 53 coordination numbers. No formation energy or thermal conductivity was compared.", "properties": {"density": {"bar": "met", "least_change_taken_as_resolved": "12%"}, "Young's modulus": {"bar": "missed, with an error in a change of 21% (23% among films), against a bar of 11% and 64% for predicting no change", "least_change_taken_as_resolved": "26%"}, "refractive index": {"bar": "missed, with an error in a change of 4.1% among films, against a bar of 3.5% and 19% for predicting no change", "least_change_taken_as_resolved": "7%"}, "dielectric constant κ": {"bar": "missed, with an error in a change of 37% (45% among films), against a bar of 15% and 90% for predicting no change", "least_change_taken_as_resolved": "57%"}, "Tauc gap": {"bar": "missed, with an error in a change of 23%, against a bar of 9% and 39% for predicting no change", "least_change_taken_as_resolved": "26%"}, "mean bond length": {"bar": "missed, with an error in a change of 2.7% among films, against a bar of 2% and 22% for predicting no change", "least_change_taken_as_resolved": "4%"}, "mean coordination number": {"bar": "missed, with an error in a change of 13% (15% among films), against a bar of 10% and 69% for predicting no change", "least_change_taken_as_resolved": "17%"}}}, "density_g_per_cm3": {"mean": 9.337, "standard_error": 0.055, "cells": 6}, "youngs_modulus_gpa": {"mean": 148.745, "standard_error": 4.947, "cells": 6}, "refractive_index": {"mean": 2.105, "standard_error": 0.01, "cells": 4}, "static_dielectric_constant": {"mean": 19.704, "standard_error": 0.884, "cells": 4}, "tauc_gap_ev": {"mean": 5.136, "standard_error": 0.125, "cells": 4}, "mean_coordination": {"mean": 6.456, "standard_error": 0.048, "cells": 6}, "mean_bond_length_angstrom": {"mean": 2.098, "standard_error": 0.002, "cells": 6}, "formation_energy_ev_per_atom": {"mean": -3.659, "standard_error": 0.014, "cells": 6}, "reuss_lower_bound_on_youngs_modulus_gpa": 122.66, "neighbours": {"Hf": {"O": {"number": 6.48, "median_distance_angstrom": 2.107}}, "O": {"Hf": {"number": 2.875, "median_distance_angstrom": 2.107}, "Ta": {"number": 0.281, "median_distance_angstrom": 2.002}}, "Ta": {"O": {"number": 6.222, "median_distance_angstrom": 2.002}}}, "spectrum": {"note": "Near and below the gap it includes the defect states that so fast a quench leaves.", "photon_energy_ev": [4.1, 4.6, 5.1, 5.6, 6.1, 6.6, 7.1, 7.6, 8.1], "epsilon_2": [0.0, 0.0, 0.044, 0.272, 0.936, 2.119, 3.483, 4.715, 5.327]}, "notes_on_the_results": {"remarks": ["1 of the 6 melts showed Bragg peaks at first, and ended amorphous only when cooled again, faster.", "HSE06's highest filled and lowest empty levels at Γ, which may be a defect's, lie 4.90, 4.89, 5.26, 4.92 eV apart in the cells. It puts the six levels on each side of the gap 1.11 eV further apart, on average, than r²SCAN does.", "Tauc's line is fitted to the cells' mean r²SCAN spectrum of independent electrons, raised by that much, where α is 30,000 to 200,000 cm⁻¹. α first reaches 10,000 cm⁻¹ at 5.30 eV and 100,000 cm⁻¹ at 6.10 eV.", "The cells' own indices are 2.080, 2.125, 2.102, 2.113, and those cells' mean density is 9.381 g/cm³."]}, "run_times": ["melt and quench on the learned potential PET-MAD-S 1.6 (with VASP's single points, to correct its pressure), 6 runs (97 to 101 atoms): 7,076 to 10,209 s each on 4 vCPUs (AMD EPYC).", "r²SCAN+rVV10 relaxation in VASP, 6 runs (97 to 101 atoms): 351 to 631 s each on 16 vCPUs (AMD EPYC).", "r²SCAN response to a field in VASP, 4 runs (97 to 101 atoms): 852 to 1,841 s each on 16 vCPUs (AMD EPYC, Intel Xeon).", "r²SCAN+rVV10 force constants in VASP, 4 runs (97 to 101 atoms): 572 to 919 s each on 16 vCPUs (AMD EPYC).", "r²SCAN+rVV10 elastic constants in VASP, 6 runs (97 to 101 atoms): 888 to 3,008 s each on 16 vCPUs (AMD EPYC).", "HSE06 levels in VASP, 4 runs (97 to 101 atoms): 273 to 450 s each on 16 vCPUs (AMD EPYC).", "r²SCAN optical spectrum in VASP, 4 runs (97 to 101 atoms): 475 to 1,013 s each on 16 vCPUs (AMD EPYC)."]}